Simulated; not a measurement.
{"formula": "LaY3Ni8", "space_group": "R3m", "property": "Bader charges", "method": {"name": "r²SCAN, with Bader's analysis of the density", "program": "our DFT code", "known_error": "In our tests on over 100 crystals, our DFT code's and VASP's mean charges of an element differed by 0.01 e in the median, and by about 0.3 e at most, in perchlorates, where our DFT code's match a calculation with all the electrons."}, "notes": ["Sites are numbered by element in the order of the structure's list, and are given only where an element's atoms differ by 0.05 e or more.", "A Bader charge is not an oxidation state: in a salt it's usually smaller, and in an alloy it also counts how the atoms share the space.", "Our own script averages the atoms' charges, and gives any maximum of the density on a bond between two like atoms of a non-metal or metalloid to those atoms.", "Electrons between the atoms, as in an electride, count as an atom's unless the density has a maximum there."], "values": {"mean_charges_e": {"La": 1.06, "Y": 1.49, "Ni": -0.69}, "charges_of_unlike_sites_e": {"Ni1": -0.66, "Ni2": -0.71, "Ni3": -0.67, "Ni4": -0.71}, "mean_basin_volumes_Å3": {"La": 19.6, "Y": 14.5, "Ni": 15.2}}, "structure": {"cell": {"a": 5.069, "c": 24.827}, "sites": [["La", "3a", 0, 0, 0], ["Y", "3a", 0, 0, 0.1257], ["Y", "3a", 0, 0, 0.5004], ["Y", "3a", 0, 0, 0.6249], ["Ni", "3a", 0, 0, 0.3123], ["Ni", "3a", 0, 0, 0.8128], ["Ni", "9b", 0.1662, 0.8338, 0.3976], ["Ni", "9b", 0.1684, 0.8316, 0.8947]], "relaxed_in": "r²SCAN", "starting_structure": "a calculated one from the Alexandria database"}, "ground_state": {"method": "r²SCAN", "program": "our DFT code", "energy_above_hull_meV_per_atom": 16, "magnetic_order": "none"}, "run_times": {"this_property": ["Our DFT code, r²SCAN single point with Bader charges (12 atoms, 500 k-points): 74 s on 4 vCPUs (AMD EPYC)."]}}